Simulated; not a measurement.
{"formula": "C10H11AuIN3", "space_group": "P-1", "property": "orbital make-up of the electronic states", "method": {"name": "r²SCAN+rVV10, with Löwdin's projections of the states", "program": "our DFT code", "known_error": "In our tests on 61 crystals, our DFT code and VASP agreed within 0.05 eV on a centre and 1 point on a share nine times in ten, but another choice of orbitals often changes a share by 10 to 60% of itself, and typically moves a centre by 0.1 eV, or by 0.3 for an early metal's d and 0.7 for a metal's p."}, "notes": ["Our DFT code projects the states on free atoms' orbitals, made orthogonal by Löwdin's method, and our own script averages over energy, so counts and shares are approximate.", "A shell's centre is the mean energy of the middle 80% of its filled states, over all its element's atoms, and its marks are the means around their 10% and 90% points. Its count includes its share of the bonds, so a formally empty shell has one too.", "Energies are from the valence-band top, and states are counted down to −12 eV. A shell may have gaps between its marks, so its centre is a mean and needn't be a level. Weight in a distant band can pull a mark far out, and the centre too.", "The shares of the highest filled and the lowest empty state are means over any states that are degenerate with them. Those within 0.3 eV can differ, since a flatter band nearby can outweigh that state.", "The rest of the states lies in shells that aren't named, such as most elements' outer s, or in no orbital, as between the atoms. Most metals' empty p shells aren't projected on, so their neighbours' counts and shares take in part of that weight.", "These states are calculated without spin–orbit coupling, which would split Au 5d and I 5p.", "The remaining notes are on the crystal's structure and ground state.", "In our tests on compounds of Rh, Ir, Pd, Pt or Au with oxygen or a halogen, the gap in r²SCAN+rVV10 was typically 30 to 50% narrower than HSE06's, which may itself be too wide.", "With spin–orbit coupling a gap in r²SCAN+rVV10 is usually too narrow, so it needn't be nearer the real one than the gap without."], "caution": "Some of these results are doubtful; see the notes after them.", "values": {"filled_shells": {"Au 5d": {"electrons_per_atom": 9.6, "centre_eV": -2.89, "lower_mark_eV": -4.6, "upper_mark_eV": -1.5}, "C 2p": {"electrons_per_atom": 2.8, "centre_eV": -5.76, "lower_mark_eV": -9.9, "upper_mark_eV": -2.1}, "N 2p": {"electrons_per_atom": 2.9, "centre_eV": -5.89, "lower_mark_eV": -10.5, "upper_mark_eV": -2.7}, "H 1s": {"electrons_per_atom": 0.7, "centre_eV": -6.56, "lower_mark_eV": -10.1, "upper_mark_eV": -3.8}, "I 5p": {"electrons_per_atom": 5.5, "centre_eV": -1.75, "lower_mark_eV": -4.1, "upper_mark_eV": -0.7}}, "shares_within_0.3_eV_of_the_valence_band_top_percent": {"Au 5d": 52, "I 5p": 17, "C 2p": 5, "N 2p": 1, "the rest": 24}, "shares_within_0.3_eV_of_the_conduction_band_bottom_percent": {"C 2p": 34, "N 2p": 22, "I 5p": 12, "Au 5d": 4, "H 1s": 3, "the rest": 26}, "shares_of_the_highest_filled_state_percent": {"Au 5d": 54, "I 5p": 16, "C 2p": 6, "N 2p": 1, "the rest": 24}, "shares_of_the_lowest_empty_state_percent": {"C 2p": 38, "N 2p": 27, "H 1s": 3, "I 5p": 2, "the rest": 30}}, "structure": {"cell": {"a": 6.399, "b": 8.626, "c": 11.606, "alpha": 68.6, "beta": 86.08, "gamma": 73.08}, "sites": [["Au", "1a", 0, 0, 0], ["Au", "1d", 0.5, 0, 0], ["C", "2i", 0.0368, 0.28, 0.514], ["C", "2i", 0.0922, 0.1452, 0.361], ["C", "2i", 0.1024, 0.5811, 0.2149], ["C", "2i", 0.1231, 0.7595, 0.993], ["C", "2i", 0.1313, 0.7918, 0.6703], ["C", "2i", 0.1751, 0.1796, 0.4536], ["C", "2i", 0.1857, 0.6563, 0.5172], ["C", "2i", 0.2214, 0.8307, 0.7697], ["C", "2i", 0.2695, 0.6937, 0.6082], ["C", "2i", 0.2671, 0.5345, 0.9355], ["N", "2i", 0.1518, 0.6071, 0.0871], ["N", "2i", 0.1983, 0.7115, 0.8949], ["N", "2i", 0.2403, 0.466, 0.0538], ["H", "2i", -0.0221, 0.513, 0.2432], ["H", "2i", 0.0442, 0.7082, 0.2228], ["H", "2i", 0.1038, 0.3073, 0.5854], ["H", "2i", 0.1354, 0.961, 0.7678], ["H", "2i", 0.2, 0.0675, 0.3135], ["H", "2i", 0.2505, 0.505, 0.2728], ["H", "2i", 0.2943, 0.5785, 0.4702], ["H", "2i", 0.3484, 0.1283, 0.4794], ["H", "2i", 0.3362, 0.4602, 0.8773], ["H", "2i", 0.395, 0.8221, 0.7587], ["H", "2i", 0.4437, 0.6463, 0.6311], ["I", "2i", 0.4923, 0.1858, 0.7682]], "relaxed_in": "r²SCAN+rVV10", "starting_structure": "a measured one from the Crystallography Open Database"}, "ground_state": {"method": "r²SCAN+rVV10", "program": "our DFT code", "energy_above_hull_meV_per_atom": 226, "magnetic_order": "none"}, "notes_on_the_results": {"notes": ["What a shell has below the lowest energy that is counted, as in the 2s bands of N, O and F, is left out, so its count can be short. That limit may run through a band here, so the marks and centres of N 2p and H 1s may depend on it.", "The remaining notes are on the crystal's structure and ground state.", "Its volume ends 6% smaller than in the measured structure from which it began. The calculation leaves out thermal and zero-point expansion."]}, "run_times": {"this_property": ["Our DFT code, r²SCAN+rVV10 single point with density of states (52 atoms, 48 k-points, 432-point k-mesh for the density of states): 2.9 min on 16 vCPUs (AMD EPYC)."]}}